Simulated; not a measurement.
{"formula": "Mg2Ge", "space_group": "Fm-3m", "property": "the elastic constants, and the bulk, shear and Young's moduli", "method": {"name": "small strains, starting from the crystal as relaxed in revPBE", "program": "our DFT code", "run_in": "revPBE", "as_run": ["Our DFT code strained the relaxed crystal, in revPBE."], "in_general": "The cell is strained slightly along each independent direction, its atoms are relaxed, and the elastic constants are read from the stresses, in the ground state's own method and magnetic order. The moduli are Hill's means for a dense polycrystal at 0 K. They say how a perfect crystal gives at first, and nothing of when it yields or breaks. Our DFT code, VASP or ABINIT gives the forces and stresses, and our own scripts fit the constants to them. Outside our DFT code they also relax the atoms, and they correct VASP's stress for its cutoff."}, "notes": ["Our DFT code strained the relaxed crystal, in revPBE."], "structure": {"cell": {"a": 6.47}, "sites": [["Mg", "8c", 0.25, 0.25, 0.25], ["Ge", "4a", 0, 0, 0]], "relaxed_in": "revPBE", "starting_structure": "a measured one from the Crystallography Open Database"}, "values": {"bulk_modulus_in_GPa": 47, "shear_modulus_in_GPa": 41, "Young's_modulus_in_GPa": 96}, "notes_on_the_results": {"notes": ["Elastic constants in GPa (atoms relaxed under strains of about 1%): C₁₁ = 104, C₁₂ = 19.2, C₄₄ = 40.1.", "A polycrystal, by Hill's mean: bulk modulus 47.5 GPa, shear modulus 41.0 GPa, Young's modulus 95.5 GPa, Poisson's ratio 0.16."]}, "run_times": {"this_calculation": ["Our DFT code, revPBE relaxation in a fixed cell for the elastic constants, 2 runs (3 atoms, 16×16×16 k-mesh, 3 steps): 25 to 38 s each on 16 vCPUs (Intel Xeon)."]}}